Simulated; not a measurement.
{"material": "amorphous Si₇₀Ca₂₄B₆ oxynitride with 16% N", "nominal_atomic_percent": {"B": 2.31, "Ca": 9.22, "N": 9.85, "O": 51.72, "Si": 26.9}, "how_its_cells_were_made": "The learned potential PET-MAD-S 1.6 cooled 6 melts of about 99 atoms (starting temperature 4000 to 4300 K) at 110 to 120 K/ps, with its pressure corrected to DFT's, to 45% of their starting temperature, and then to 300 K in a few ps. VASP, in r²SCAN+rVV10 without spin, then relaxed each glass's atoms and volume at 0 K. Springs kept the hot anions from pairing. So fast a quench leaves more disorder than a real glass has, and the composition may really crystallise or unmix.", "caution": "Some of these results are doubtful; see the notes after them.", "cells": 6, "density": {"method": "The volume that VASP's r²SCAN+rVV10 gave after the learned potential's quench.", "known_error": "It was 4% from the measured density (root mean square) in 45 oxide glasses and dense films.", "g_per_cm3": 2.52}, "thermal_conductivity": {"method": "Calculated by the harmonic theory of Allen and Feldman, in r²SCAN+rVV10 without spin, by our plane-wave PAW DFT code. That relaxed each cell's atoms again at its volume, to 0.003 eV/Å, and found its force constants by perturbation theory, at 500 eV and Γ. They were interpolated to 4×4×4 wavevectors, with the long-ranged forces of the Born charges. A mode's diffusivity sums its couplings to the others by the heat flux, and we gave that sum's delta function a Gaussian's standard deviation of 1.4 to 1.5 meV, which is four spacings of the lower half of the modes. The modes have Bose–Einstein statistics, and the structure is frozen at every temperature. Anharmonicity, the long free paths of sound waves, any electrons' heat and a film's interfaces are left out.", "known_error": "It usually reads low, and it failed its check on films. For about 55 bulk oxide glasses at room temperature, it gave a median 0.8 of the measured value, and 0.65 to 1.1 for eight in ten. About a quarter of those were measured as diffusivities, which we multiplied by our own heat capacities. For 19 oxide and nitride films the median was 0.8 too, but that range was 0.5 to 1.6, and it predicted the changes between one laboratory's films no better than assuming none. In–Zn and In–Ga–Zn oxides read 0.45 to 0.75, and no oxide of Hf or Zr could be checked. Other temperatures are nearly unchecked, and the cold values can be much lower still, as Si₃N₄'s was at 100 K.", "numerical_tests": "In tests on three to fourteen oxide cells each, other k-points, a higher cutoff or HSE06 moved the value at 300 K by under 2%. Twice the atoms moved Al₂O₃'s by 2%, and SiO₂'s by −1 ± 8%. VASP's force constants, with our own sum, agreed within 3% in two cells.", "at_300_k_w_per_m_k": 0.831, "its_standard_error_over_the_cells": 0.04, "by_cell_at_300_k_w_per_m_k": {"1": 0.702, "2": 0.841, "3": 0.828, "4": 0.982, "5": 0.747, "6": 0.887}, "thermal_diffusivity_at_300_k_mm2_per_s": 0.451, "by_temperature_w_per_m_k": {"100 K": 0.418, "150 K": 0.58, "200 K": 0.692, "250 K": 0.772, "300 K": 0.831, "400 K": 0.912, "500 K": 0.962, "600 K": 0.994}}, "minimum_thermal_conductivity": {"method": "Cahill and Pohl's formula, for comparison, with the speeds of sound from Voigt's averages of VASP's r²SCAN+rVV10 elastic constants. For those a learned potential proposed how the ions follow a strain.", "known_error": "For about 75 oxides and nitrides, the value at 300 K was a median 1.0 times the measured one, and 0.7 to 1.6 for eight in ten. Such cells' Young's moduli average about a fifth under the measured ones, so the speeds are probably a tenth low.", "longitudinal_and_transverse_speeds_km_per_s": [6.05, 3.42], "at_300_k_w_per_m_k": 1.1, "at_high_temperature_w_per_m_k": 1.2}, "thermodynamics": {"method": "Our harmonic sums over the same r²SCAN+rVV10 modes of our DFT code, at constant volume.", "known_error": "They weren't checked against measurements. They leave out anharmonicity, expansion, the glass transition and the configurational entropy.", "heat_capacity_j_per_g_k": {"100 K": 0.268, "150 K": 0.418, "200 K": 0.543, "250 K": 0.645, "300 K": 0.73, "400 K": 0.857, "500 K": 0.942, "600 K": 1.0}, "vibrational_entropy_at_300_k_j_per_k_and_mole_of_atoms": 14.9, "zero_point_energy_mev_per_atom": 98.1}, "vibrations": {"method": "Our sums over the same harmonic r²SCAN+rVV10 modes and Allen–Feldman diffusivities of our DFT code, with the cells pooled. A participation ratio is 1 where all atoms share a mode's energy equally.", "known_error": "They weren't checked against measurements. In four cells of various glasses, VASP's wavenumbers agreed within about 5 cm⁻¹ (root mean square). So small a cell describes the lowest band poorly, and overstates a localised mode's participation ratio.", "columns": ["per cent of the modes", "their mean diffusivity in mm²/s", "per cent of the conductivity at 300 K", "their mean participation ratio at Γ", "per cent of the infrared intensity at Γ, by the Born charges of every cell"], "by_wavenumber_per_cm": {"0 to 100": [5.8, 0.865, 17.6, 0.33, 0.5], "100 to 200": [13.4, 0.623, 28.6, 0.38, 1.8], "200 to 300": [13.3, 0.492, 20.9, 0.42, 3.4], "300 to 400": [12.9, 0.378, 13.9, 0.45, 4.7], "400 to 500": [11.5, 0.325, 9.2, 0.43, 9.2], "500 to 600": [6.6, 0.225, 3.1, 0.34, 3.9], "600 to 700": [5.4, 0.255, 2.3, 0.27, 3.6], "700 to 800": [6.1, 0.199, 1.7, 0.26, 6.2], "800 to 900": [5.0, 0.122, 0.6, 0.16, 9.4], "900 to 1000": [6.3, 0.128, 0.6, 0.13, 20.2], "1000 to 1100": [7.1, 0.199, 0.8, 0.17, 19.5], "1100 to 1200": [4.6, 0.238, 0.5, 0.13, 10.5], "1200 to 1300": [1.1, 0.09, 0.0, 0.04, 2.6], "1300 to 1400": [0.5, 0.064, 0.0, 0.02, 2.3], "1400 to 1500": [0.3, 0.053, 0.0, 0.02, 1.0], "1500 to 1600": [0.2, 0.019, 0.0, 0.02, 0.6], "1800 to 1900": [0.1, 0.072, 0.0, 0.02, 0.5]}}, "dielectric_response": {"method": "Perturbation theory in r²SCAN+rVV10 by our DFT code, on a shifted 2×2×2 mesh, with the ions' part from the harmonic modes at Γ. One soft mode can dominate that part in a cell, so these are medians over every cell.", "known_error": "These weren't themselves checked against measurements. In 356 oxide cells both constants were a median 2% above those of a method in VASP, whose static constant erred by about 25% against measured oxides. That one was 1.6 to 1.8 times too high for five of nine films with much La or Zr, and only 0.4 to 0.6 of the four highest measured constants, those of Nb₂O₅, SrTa₂O₆, LaLuO₃ and a bismuth borate.", "electronic_dielectric_constant": 2.59, "static_dielectric_constant": 6.57, "mean_born_charges_e": {"B": 2.06, "Ca": 2.35, "N": -2.04, "O": -1.74, "Si": 3.11}}, "notes_on_the_results": {"caution": ["In these cells, as last relaxed in r²SCAN+rVV10 by our DFT code, boron has only two neighbours within 2 Å at 1 of 13 sites. The learned potential's fast quench often leaves such atoms, which a real glass needn't have. In r²SCAN+rVV10, cells with them typically have a harmonic mode at 1,800 to 2,100 cm⁻¹, which cells without them lack."]}, "run_times": ["r²SCAN+rVV10 relaxation, perturbation theory with a field and Allen–Feldman sums in our DFT code, 6 runs (99 to 101 atoms): 410 to 494 s each on 16 vCPUs (AMD EPYC)."]}